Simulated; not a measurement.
{"formula": "ZnRuTeO6", "space_group": "P4_2nm", "property": "Mössbauer parameters", "of": {"nucleus": "99Ru"}, "method": {"name": "r²SCAN", "program": "dft", "known_error": "In our tests its isomer shifts missed 11 measured ones by 0.06 mm/s on average, of a range of 1.9."}, "notes": ["The parameters are for atoms at rest. Velocities are for the γ ray of 89.4 keV. The coupling is eQVzz, for the excited level's tabulated quadrupole moment Q of +231 mb (Stone, IAEA, INDC(NDS)-0833, 2021).", "The hyperfine field rests on the calculated magnetic order, leaves out its orbital and dipolar parts, which can be as large, and isn't given as a value. In our tests on two oxides, with parallel spins, it was 0.9 and 2.9 times the measured one.", "The isomer shift is against Ru metal, from the density at the nucleus by a straight line that is fitted to the measured shifts of 11 sites. Four of those are complex ions, which we calculated in salts of our own choice. We haven't compared this nucleus's calculated couplings with measured ones.", "Spin–orbit coupling is left out, which can move the gradients at and beside Te. In our tests it moved some heavy elements' by next to nothing, and Bi's in Bi₂Se₃ by over half.", "The gradients are those of the magnetic state, whose order, uneven filling of the orbitals or slight distortion can give a site a gradient or an asymmetry that the structure's symmetry forbids.", "The gradient at Ru depends on how its open d shell is filled, which spin–orbit coupling, left out here, can change. In our tests on four salts of Fe with nearly degenerate d orbitals, the splittings were mostly 1.6 to 3 times too large.", "The remaining notes are on the crystal's structure and ground state.", "The magnetic orders were compared without spin–orbit coupling, which is strong on Ru, and can change which is lowest.", "r²SCAN can choose the wrong magnetic order, or give one to a crystal that really has none."], "caution": "The crystal's structure or ground state is in some doubt; see the notes after the results.", "values": {"sites": {"Ru": {"isomer_shift_mm_per_s": -0.26, "quadrupole_coupling_mm_per_s": 1.33, "Vzz_1e21_V_per_m2": 17.1, "asymmetry": 0.06, "Vzz_axis": "at right angles to c (towards a neighbouring O)", "contact_hyperfine_field_T": null}}}, "structure": {"cell": {"a": 4.601, "c": 9.289}, "sites": [["Zn", "2a", 0, 0, 0], ["Ru", "2a", 0, 0, 0.3343], ["Te", "2a", 0, 0, 0.6668], ["O", "4c", 0.1886, 0.1886, 0.4999], ["O", "4c", 0.198, 0.198, 0.8246], ["O", "4c", 0.2016, 0.2016, 0.168]], "relaxed_in": "r²SCAN", "starting_structure": "a calculated one from the Alexandria database"}, "ground_state": {"method": "r²SCAN", "program": "dft", "energy_above_hull_meV_per_atom": 0, "magnetic_order": "antiferromagnetic"}, "notes_on_the_results": {"notes": ["At Ru the calculation gives a contact hyperfine field of size 37.7 T.", "By Löwdin's projections, Ru's d orbitals hold 6.13 electrons, and dxy + dx²−y² − (dxz + dyz)/2 − dz² is +0.56, with z along the axis of Vzz. These counts move charge from anions to cations, so they compare only between sites with like neighbours, and to about 0.03 electron. A positive imbalance makes Vzz more positive, but uneven p orbitals, which aren't counted, often outweigh it.", "The remaining notes are on the crystal's structure and ground state.", "Without a U, the gap in r²SCAN of a compound with moments on an open d shell can be several times too narrow."]}, "run_times": {"this_property": ["r²SCAN single point with electric field gradients (36 atoms, 100 k-points, spin-polarised): 49 s on 16 vCPUs (AMD EPYC).", "r²SCAN single point (36 atoms, 100 k-points, spin-polarised): 52 s on 16 vCPUs (AMD EPYC).", "Together these used 27 vCPU-minutes."]}}